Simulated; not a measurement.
{"formula": "CaYSb", "space_group": "I4/mmm", "property": "magnetic moments under pressure", "method": {"name": "r²SCAN+rVV10, from cells of slightly less and more volume with the shape and atoms relaxed, at 0 K", "program": "dft", "known_error": "In our tests of r²SCAN on three strongly magnetic metals, the net moment's fall with pressure was within 12% of the measured one in two of them, but three times too small in YFe₂, and in 29 crystals whose d ln m/d ln V was 1 or more, another meta-GGA found no magnetic order in half, and typically differed by a factor of two in the rest."}, "notes": ["The values leave out spin–orbit coupling."], "caution": "Some of these results are doubtful; see the notes after them.", "structure": {"cell": {"a": 4.513, "c": 16.877}, "sites": [["Ca", "4c", 0, 0.5, 0], ["Y", "4e", 0, 0, 0.1804], ["Sb", "4e", 0, 0, 0.3624]], "relaxed_in": "r²SCAN+rVV10", "starting_structure": "a calculated one from the Alexandria database"}, "values": {"log_moment_slope_with_log_volume": null, "hydrostatic_bulk_modulus_GPa": 52.5}, "ground_state": {"method": "r²SCAN+rVV10", "program": "dft", "energy_above_hull_meV_per_atom": 78, "magnetic_order": "ferromagnetic", "kind_of_order_is_decided_in_this_method": false}, "notes_on_the_results": {"notes": ["With 2% less and more volume (steps of 0.02 in ln V), and the shape and atoms relaxed, in the same magnetic order, the pressure changes by +1.08 and −1.02 GPa, which is a bulk modulus of 52.5 GPa. Each 1% of volume changes a by 0.39% and c by 0.22%.", "The integral of the spin density's size, which is 0.24 μB per atom, changes by +0.31% when squeezed and by +0.31% when stretched. Those make no single slope, as where the spin state changes. The squeezed side alone gives a d ln m/d ln V of −0.16 and the stretched side 0.16, and neither counts as a result.", "The remaining notes are on the crystal's structure and ground state.", "DFT often gives a metal weak moments that the real one lacks, so this one's may not be real."]}, "run_times": {"this_property": ["r²SCAN+rVV10 relaxation in a fixed cell, 5 runs (6 atoms, 512 k-points, spin-polarised): from 5 s (1 step) to 34 s (3 steps) on 16 vCPUs, summing to 91 s."]}}